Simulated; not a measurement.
{"material": "amorphous SiO₂/largely crystalline HfO₂ with an oxide layer of 75% Ca and 25% V", "family": "dipole layers between amorphous silica and largely crystalline hafnia", "design": {"dopant": "Ca", "codopant": "V", "share": 25}, "added_cations_1e14_per_cm2": {"Ca": 5.44, "V": 1.81}, "method": "Learned potentials made this structure. NEP89 quenched the two films, and PET-MAD relaxed them, and then, with every mass set to 25 u, melted the middle of the stack at 5000 K, held it at 3200 K for 4.5 ps, cooled it to 1400 K in 9 ps and then to 100 K, and relaxed it. r²SCAN at 500 eV (PAW, Γ point, dipole correction) then relaxed it for up to 12 steps, towards 0.12 eV/Å. Atoms tagged 0 stayed where the potentials put them, and those tagged 2 moved as one body. The undoped stacks' and crystalline oxides' values were calculated beforehand in the DFT code, with the same PAW files. A threshold shift is the vacuum step of a blank, which is the same stack with a layer of HfO₂, less this stack's.", "check_against_measurements": "This method missed its check: for six elements, differences between mean shifts were 0.32 V off, where 0.25 was allowed and predicting no change gives 0.44. That supports a large change's direction, and not its size. The other quantities are unchecked. No measured shift was compared for Ca. No measured shift was compared for V.", "limits": "There is no silicon channel, gate metal or fixed charge, and the layer was put at the interface by hand. The potentials have no explicit long-range electrostatics. PET-MAD's energies favour large dipoles more than r²SCAN's do, so it probably exaggerates differences between layers. The slab's free faces can set its gap. The melt's height is fixed by an assumed volume for each oxide, which the added thickness mostly repeats.", "note": "This is one small glass. Its step scatters from glass to glass by 0.6 to 1.2 V, depending on the layer, so only the mean of many is a prediction. A state's shares are as the DFT code divides it among the atoms, and another division would give other shares.", "zero_of_the_shifts": "The blank only adds HfO₂ to HfO₂, which should shift nothing, yet its vacuum step lies 0.26 ± 0.05 V from that of the stack with no layer, for an unknown cause. So the zero of these shifts is unsure by about that much, and those from the blank were mostly more negative than the measured ones.", "threshold_shift_of_all_cells_V": {"mean": -0.585, "standard_error": 0.078, "cells": 127, "mean_from_the_stack_with_no_layer": -0.326}, "r2SCAN": {"vacuum_step_hafnia_less_silica_eV": 1.85, "slab_gap_eV": 2.166, "highest_filled_state_shares": {"Si": 0.0, "O": 0.94, "Hf": 0.06, "Ca": 0.0, "V": 0.0}, "lowest_empty_state_shares": {"Si": 0.0, "O": 0.24, "Hf": 0.02, "Ca": 0.02, "V": 0.72}, "threshold_shift_V": -2.247, "largest_force_left_eV_per_angstrom": 0.08, "dopants": {"Ca": {"effective_coordination_number": 4.96, "oxygen_bond_angstrom": 2.369, "share_of_its_oxygens_on_Si": 0.56, "share_of_its_oxygens_on_Hf": 0.59}, "V": {"effective_coordination_number": 4.05, "oxygen_bond_angstrom": 1.758, "share_of_its_oxygens_on_Si": 0.0, "share_of_its_oxygens_on_Hf": 0.78}}, "Si_O_Si_bridges": 43, "oxygens_on_one_Si": 11, "O_O_bonds": 0}, "structure_from_the_learned_potentials": {"cell_angstrom": [10.5, 10.5, 30.0], "elements": "Si O O Si Si Si Si O O Si Si O Si O O O O O O Si O O Si O O O O Si O Si O Si O O O O O O Si O O O Si O Si O Si Si O Si O Si Si O O Si O O O O O O O Si O Si O O O O O O O O O O Hf O O O O O O Hf Hf O Hf Hf Hf Hf O Hf O O Hf Hf Hf O O O O O O Hf Hf O O O O O O O Hf O O Hf O O O O O Hf O Hf O O O O O O O Hf O Hf O Hf Hf O O O Hf O Hf Hf Ca O Ca O O O Ca V O O O O V Ca O Ca Ca O O", "tags": "1110011111001010100011011001101010001010101110000111001010011011011101011112112112111111121112112111212211211121221112212111221212211211211122111111111111111111111", "positions_angstrom": [[9.593, 0.847, 11.407], [3.174, 5.105, 10.489], [4.937, 9.372, 13.152], [3.596, 3.694, 6.706], [5.059, 10.08, 8.525], [8.185, 6.302, 13.286], [2.278, 5.241, 11.849], [9.657, 10.1, 12.541], [8.22, 1.53, 11.898], [2.113, 8.212, 12.542], [6.963, 6.134, 8.293], [6.933, 4.547, 8.583], [9.607, 8.517, 12.303], [4.485, 0.013, 5.315], [3.02, 1.368, 13.096], [4.47, 0.942, 7.829], [0.283, 1.869, 11.742], [0.477, 1.61, 7.972], [4.698, 9.013, 7.378], [1.615, 8.083, 7.164], [7.994, 1.817, 15.429], [10.168, 6.037, 9.438], [4.222, 6.594, 6.658], [8.898, 5.644, 11.958], [8.936, 3.863, 10.266], [10.227, 4.294, 7.315], [6.672, 10.283, 8.692], [4.674, 9.695, 11.49], [2.969, 9.268, 11.63], [5.058, 1.201, 6.312], [4.908, 3.114, 12.787], [3.952, 9.093, 5.914], [10.046, 0.153, 9.893], [4.401, 7.62, 5.378], [2.312, 8.982, 5.955], [0.42, 6.954, 7.092], [10.49, 2.791, 15.031], [8.428, 6.353, 7.59], [3.068, 3.806, 9.55], [5.656, 6.439, 7.401], [0.612, 8.061, 11.917], [4.059, 3.789, 8.253], [9.367, 2.293, 16.138], [3.64, 2.541, 10.47], [7.528, 3.39, 9.534], [4.502, 2.638, 5.862], [7.608, 0.792, 7.793], [0.862, 3.185, 7.79], [8.03, 2.126, 8.664], [7.004, 7.631, 11.107], [6.661, 9.772, 16.257], [9.824, 5.156, 10.728], [9.959, 5.845, 7.831], [2.048, 3.235, 6.689], [8.497, 8.274, 11.134], [10.395, 0.1, 8.226], [6.931, 6.762, 9.769], [1.39, 3.783, 9.216], [3.802, 5.15, 6.057], [4.192, 10.033, 9.862], [5.832, 8.677, 10.959], [8.996, 0.065, 7.364], [0.7, 4.978, 11.558], [3.436, 2.889, 13.561], [0.916, 9.347, 7.965], [5.092, 2.361, 11.351], [6.29, 3.041, 10.529], [2.55, 4.064, 12.876], [6.688, 1.162, 6.477], [2.733, 6.701, 12.394], [2.917, 7.122, 7.573], [6.768, 6.857, 12.572], [3.444, 7.6, 21.011], [7.625, 1.03, 18.389], [9.0, 9.883, 19.997], [6.799, 0.21, 24.685], [5.097, 3.826, 18.767], [4.452, 2.134, 17.719], [8.729, 5.986, 23.045], [9.788, 1.873, 19.61], [2.22, 6.864, 17.488], [9.993, 3.946, 22.304], [2.987, 6.028, 15.051], [8.173, 2.943, 18.993], [0.177, 4.896, 18.523], [5.277, 1.059, 15.043], [2.423, 7.883, 19.299], [3.512, 0.788, 19.056], [0.302, 2.356, 21.308], [5.326, 5.786, 23.554], [9.139, 7.406, 20.868], [5.594, 2.349, 21.851], [4.58, 7.869, 18.49], [3.639, 9.377, 23.513], [6.975, 9.986, 19.718], [10.387, 5.853, 21.647], [7.665, 7.564, 22.339], [3.949, 10.405, 20.772], [5.309, 0.784, 11.65], [1.551, 4.268, 17.014], [6.711, 4.787, 24.528], [9.199, 4.53, 19.799], [0.431, 7.487, 22.809], [5.559, 9.828, 23.494], [5.42, 6.756, 19.985], [6.456, 8.359, 20.849], [7.473, 2.652, 22.595], [3.998, 5.192, 19.926], [3.192, 3.029, 15.127], [6.222, 6.049, 21.789], [2.051, 2.449, 22.43], [10.314, 9.139, 17.571], [2.803, 0.521, 22.257], [6.124, 7.857, 23.665], [1.288, 3.802, 20.1], [3.743, 10.449, 14.528], [4.232, 8.922, 15.927], [6.444, 0.242, 21.877], [4.685, 4.073, 22.531], [9.478, 6.308, 17.648], [3.572, 6.518, 24.057], [2.911, 4.085, 21.331], [6.505, 2.96, 20.092], [9.362, 7.949, 18.819], [8.607, 9.243, 22.956], [9.951, 0.778, 22.4], [5.358, 10.398, 18.376], [8.963, 2.373, 24.634], [0.719, 8.861, 19.957], [1.899, 5.612, 22.022], [4.519, 1.264, 23.081], [6.177, 1.31, 16.934], [6.694, 3.285, 17.455], [8.241, 0.902, 23.515], [2.273, 8.728, 14.034], [10.245, 9.274, 21.753], [8.365, 4.029, 23.73], [1.523, 0.819, 20.49], [0.779, 6.435, 19.662], [2.411, 9.675, 18.323], [2.522, 7.645, 22.812], [1.517, 9.576, 22.561], [1.666, 2.215, 16.257], [0.374, 0.258, 18.772], [2.095, 0.859, 11.023], [4.304, 4.954, 17.14], [7.03, 0.521, 13.708], [1.857, 1.685, 18.156], [4.046, 2.554, 20.305], [8.08, 5.222, 14.412], [7.544, 5.402, 16.758], [5.671, 8.573, 16.976], [10.285, 1.195, 16.895], [9.244, 3.545, 17.236], [6.147, 7.182, 16.131], [9.058, 7.678, 13.595], [2.824, 5.477, 16.6], [4.734, 7.269, 14.283], [7.382, 8.406, 18.438], [9.422, 3.244, 13.124], [1.609, 8.775, 16.25], [6.398, 5.486, 18.849], [2.207, 0.409, 15.672]]}, "structure_after_r2SCAN": {"cell_angstrom": [10.5, 10.5, 30.0], "elements": "Si O O Si Si Si Si O O Si Si O Si O O O O O O Si O O Si O O O O Si O Si O Si O O O O O O Si O O O Si O Si O Si Si O Si O Si Si O O Si O O O O O O O Si O Si O O O O O O O O O O Hf O O O O O O Hf Hf O Hf Hf Hf Hf O Hf O O Hf Hf Hf O O O O O O Hf Hf O O O O O O O Hf O O Hf O O O O O Hf O Hf O O O O O O O Hf O Hf O Hf Hf O O O Hf O Hf Hf Ca O Ca O O O Ca V O O O O V Ca O Ca Ca O O", "tags": "1110011111001010100011011001101010001010101110000111001010011011011101011112112112111111121112112111212211211121221112212111221212211211211122111111111111111111111", "positions_angstrom": [[9.598, 0.826, 11.396], [3.196, 5.083, 10.476], [4.956, 9.338, 13.113], [3.596, 3.694, 6.706], [5.059, 10.08, 8.525], [8.214, 6.302, 13.256], [2.297, 5.206, 11.842], [9.798, 10.076, 12.504], [8.201, 1.428, 11.904], [2.134, 8.161, 12.51], [6.963, 6.134, 8.293], [6.933, 4.547, 8.583], [9.659, 8.498, 12.269], [4.485, 0.013, 5.315], [3.043, 1.325, 13.068], [4.47, 0.942, 7.829], [0.253, 1.896, 11.682], [0.477, 1.61, 7.972], [4.698, 9.013, 7.378], [1.615, 8.083, 7.164], [8.026, 1.784, 15.342], [10.179, 6.026, 9.428], [4.222, 6.594, 6.658], [8.902, 5.664, 11.911], [8.939, 3.858, 10.251], [10.227, 4.294, 7.315], [6.672, 10.283, 8.692], [4.676, 9.668, 11.471], [2.982, 9.223, 11.602], [5.058, 1.201, 6.312], [4.92, 3.082, 12.76], [3.952, 9.093, 5.914], [10.037, 0.132, 9.869], [4.401, 7.62, 5.378], [2.312, 8.982, 5.955], [0.42, 6.954, 7.092], [10.504, 2.733, 14.962], [8.428, 6.353, 7.59], [3.073, 3.782, 9.556], [5.656, 6.439, 7.401], [0.64, 7.989, 11.863], [4.059, 3.789, 8.253], [9.394, 2.231, 16.078], [3.645, 2.509, 10.446], [7.529, 3.39, 9.538], [4.502, 2.638, 5.862], [7.608, 0.792, 7.793], [0.862, 3.185, 7.79], [8.03, 2.126, 8.664], [7.027, 7.651, 11.093], [6.717, 9.759, 16.135], [9.845, 5.139, 10.722], [9.959, 5.845, 7.831], [2.048, 3.235, 6.689], [8.515, 8.308, 11.12], [10.395, 0.1, 8.226], [6.952, 6.768, 9.76], [1.39, 3.783, 9.216], [3.802, 5.15, 6.057], [4.174, 9.995, 9.835], [5.852, 8.681, 10.91], [8.996, 0.065, 7.364], [0.721, 4.975, 11.536], [3.456, 2.838, 13.536], [0.916, 9.347, 7.965], [5.1, 2.324, 11.336], [6.302, 3.024, 10.526], [2.56, 3.992, 12.82], [6.688, 1.162, 6.477], [2.766, 6.661, 12.369], [2.917, 7.122, 7.573], [6.803, 6.878, 12.552], [3.473, 7.531, 20.905], [7.649, 0.977, 18.323], [9.001, 9.802, 19.911], [6.84, 0.115, 24.596], [5.123, 3.756, 18.702], [4.471, 2.071, 17.646], [8.77, 5.891, 22.956], [9.806, 1.798, 19.554], [2.269, 6.792, 17.387], [10.034, 3.851, 22.214], [3.028, 5.947, 14.955], [8.206, 2.887, 18.936], [0.227, 4.833, 18.468], [5.292, 1.047, 14.984], [2.429, 7.807, 19.218], [3.528, 0.719, 18.978], [0.34, 2.265, 21.252], [5.368, 5.691, 23.465], [9.185, 7.315, 20.772], [5.627, 2.275, 21.778], [4.645, 7.806, 18.378], [3.681, 9.283, 23.424], [6.977, 9.952, 19.682], [10.426, 5.755, 21.569], [7.707, 7.469, 22.25], [4.015, 10.333, 20.677], [5.304, 0.75, 11.586], [1.568, 4.218, 16.93], [6.752, 4.693, 24.44], [9.238, 4.47, 19.728], [0.472, 7.392, 22.72], [5.6, 9.734, 23.405], [5.432, 6.681, 19.918], [6.521, 8.268, 20.733], [7.514, 2.558, 22.506], [4.02, 5.112, 19.843], [3.212, 3.002, 15.093], [6.24, 5.968, 21.689], [2.092, 2.354, 22.34], [10.323, 9.072, 17.49], [2.844, 0.426, 22.168], [6.166, 7.762, 23.576], [1.308, 3.725, 20.025], [3.786, 10.383, 14.543], [4.292, 8.886, 15.87], [6.486, 0.147, 21.788], [4.726, 3.978, 22.442], [9.499, 6.243, 17.599], [3.614, 6.423, 23.968], [2.946, 3.995, 21.254], [6.538, 2.905, 20.023], [9.357, 7.9, 18.734], [8.649, 9.149, 22.867], [9.993, 0.683, 22.311], [5.395, 10.331, 18.286], [9.005, 2.278, 24.545], [0.724, 8.784, 19.855], [1.941, 5.517, 21.933], [4.561, 1.169, 22.992], [6.204, 1.264, 16.882], [6.725, 3.231, 17.389], [8.282, 0.807, 23.426], [2.271, 8.682, 13.995], [10.287, 9.175, 21.681], [8.406, 3.934, 23.641], [1.569, 0.732, 20.391], [0.864, 6.352, 19.587], [2.432, 9.605, 18.241], [2.564, 7.55, 22.723], [1.559, 9.481, 22.472], [1.676, 2.168, 16.204], [0.383, 0.197, 18.702], [2.085, 0.844, 11.097], [4.342, 4.887, 17.056], [7.067, 0.346, 13.802], [1.868, 1.63, 18.078], [4.081, 2.475, 20.218], [8.109, 5.185, 14.345], [7.568, 5.341, 16.718], [5.794, 8.527, 16.964], [10.294, 1.116, 16.818], [9.279, 3.471, 17.176], [6.221, 7.155, 16.061], [9.097, 7.67, 13.565], [2.863, 5.4, 16.504], [4.756, 7.247, 14.297], [7.364, 8.384, 18.302], [9.301, 3.194, 13.166], [1.622, 8.726, 16.201], [6.422, 5.427, 18.775], [2.22, 0.366, 15.611]]}, "run_times": ["melt and quench of 2 cells with the learned potential PET-MAD, 64 runs (163 atoms): 2,409 to 5,309 s each on 4 vCPUs (AMD EPYC, Intel Xeon).", "r²SCAN relaxation, 127 runs (163 atoms): 123 to 1,104 s each on 16 vCPUs (AMD EPYC, Intel Xeon).", "HSE06 single point, 4 runs (163 atoms): 705 to 958 s each on 16 vCPUs (AMD EPYC, Intel Xeon)."]}